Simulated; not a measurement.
{"formula": "CaCr4S8", "space_group": "R-3m", "property": "orbital make-up of the electronic states", "method": {"name": "r²SCAN, with Löwdin's projections of the states", "program": "our DFT code", "known_error": "In our tests on 61 crystals, our DFT code and VASP agreed within 0.05 eV on a centre and 1 point on a share nine times in ten, but another choice of orbitals often changes a share by 10 to 60% of itself, and typically moves a centre by 0.1 eV, or by 0.3 for an early metal's d and 0.7 for a metal's p."}, "notes": ["Our DFT code projects the states on free atoms' orbitals, made orthogonal by Löwdin's method, and our own script averages over energy, so counts and shares are approximate.", "A shell's centre is the mean energy of the middle 80% of its filled states, over all its element's atoms, and its marks are the means around their 10% and 90% points. Its count includes its share of the bonds, so a formally empty shell has one too.", "Energies are from the Fermi level, and states are counted down to −17 eV. A shell may have gaps between its marks, so its centre is a mean and needn't be a level. Weight in a distant band can pull a mark far out, and the centre too.", "Densities of states are of both spins, and are converged to about 5%, except beside narrow peaks and in dips. Those at the Fermi level are averaged over about 0.1 eV, so beside a steep edge they take in its tail.", "The rest of the states lies in shells that aren't named, such as most elements' outer s, or in no orbital, as between the atoms. Most metals' empty p shells aren't projected on, so their neighbours' counts and shares take in part of that weight.", "The empty d shell of Ca is projected on for the shares, and not for the counts.", "The d shell of Ca is wide enough to take in part of the neighbours' states, so its weight at the Fermi level can be too high.", "The remaining notes are on the crystal's structure and ground state.", "Without a U, r²SCAN can turn an insulating sulfide or selenide with moments into a metal, as r²SCAN did GaV₄S₈ in our tests, though most such metals had no gap in HSE06 either.", "r²SCAN can give a metal moments that are too large, or that the real one lacks, and can choose the wrong order."], "caution": "The crystal's structure or ground state is in some doubt; see the notes after the results.", "structure": {"cell": {"a": 6.843, "c": 19.847}, "sites": [["Ca", "3a", 0, 0, 0], ["Cr", "3b", 0, 0, 0.5], ["Cr", "9d", 0.5, 0, 0.5], ["S", "6c", 0, 0, 0.2338], ["S", "18h", 0.1652, 0.8348, 0.5677]], "relaxed_in": "r²SCAN", "starting_structure": "a calculated one from the Materials Project"}, "values": {"filled_shells": {"Cr 3d": {"electrons_per_atom": 4.7, "centre_eV": -2.17, "lower_mark_eV": -5.5, "upper_mark_eV": -0.5}, "S 3p": {"electrons_per_atom": 4.7, "centre_eV": -2.75, "lower_mark_eV": -4.5, "upper_mark_eV": -0.8}}, "states_at_the_fermi_level_per_eV_per_atom": 0.45, "mean_states_per_eV_per_atom_in_ranges_from_the_fermi_level": {"−1.5 to 0 eV": 0.8, "−0.3 to 0 eV": 0.55, "0 to 0.3 eV": 0.44, "0 to 1.5 eV": 0.1}, "shares_at_the_fermi_level_percent": {"S 3p": 56, "Cr 3d": 41, "the rest": 3}, "states_at_the_fermi_level_per_eV_per_atom_of_its_element": {"Ca 3d": 0.024, "Cr 3d": 0.6, "S 3p": 0.42}}, "ground_state": {"method": "r²SCAN", "program": "our DFT code", "energy_above_hull_meV_per_atom": 61, "magnetic_order": "ferromagnetic"}, "notes_on_the_results": {"notes": ["Within 1.5 eV of the Fermi level the density of states, per eV and atom and averaged over about 0.1 eV, is highest (1.28) at −1.10 eV. It stays above half of that from −1.33 to −0.28 eV. Unaveraged, it is under 0.002, as in a gap or a very light band, from about +0.38 to +1.58 eV.", "The remaining notes are on the crystal's structure and ground state.", "Learned potentials relaxed some other structures of this formula and put them higher, and DFT didn't calculate them, so one may still be lower."]}, "run_times": {"this_property": ["Our DFT code, r²SCAN single point with density of states, 2 runs (13 atoms, 6×6×6 k-mesh, 12×12×12 k-mesh for the density of states, spin-polarised): 51 to 55 s each on 16 vCPUs (AMD EPYC).", "Of these, the runs added for the analysis of the shells (methods run: r²SCAN) used 15 vCPU-minutes.", "Of these, the runs added for the analysis of the Fermi level (methods run: r²SCAN) used 14 vCPU-minutes.", "A calculation may also rest on runs that weren't added for it."]}}